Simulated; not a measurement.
{"material": "amorphous Hf₆₃Si₃₀Zr₇ oxide", "family": "amorphous high-κ oxides", "design": {"base": "Hf", "second": "Zr", "second_percent": 7, "third": "Si", "third_percent": 30, "fourth": null, "fourth_percent": 0, "nitrogen": 0}, "nominal_atomic_percent": {"Hf": 21.0, "O": 66.67, "Si": 10.0, "Zr": 2.33}, "method": "One cell of this glass, which learned potentials quenched from the melt and DFT then relaxed. One cell's values scatter about the glass's. Springs kept the hot anions from pairing. So fast a quench leaves more disorder than a real glass has, and the composition may really crystallise or unmix. VASP then calculated the cells in r²SCAN+rVV10 at one k-point, without spin. A cell counts as relaxed if no force is over 0.15 eV/Å. A learned potential proposes how the ions follow a strain or a field, and directions in which it slides are pinned. That can leave one cell's modulus a fifth too high. The moduli are Voigt's averages, an upper bound. Neighbours are counted within 1.32 times the cation's usual distance to its three nearest anions, and their means are over the cations. The mean bond length averages each kind of bond's median. The formation energy is from the elements' crystals and molecules, whose runs had their own cutoff and k-meshes, with no correction. The electrons' responses are plain r²SCAN's. The spectrum is of independent electrons on a finer mesh, with the empty bands raised by HSE06's shift. Tauc's line is fitted where α is 30,000 to 200,000 per cm, and no gap is given where it ends well below the cells' lowest transitions. The index is at 633 nm, from ε∞ in a finite field, with that spectrum's dispersion.", "check_against_measurements": {"summary": "Against measurements on dense films and bulk glasses of oxides and oxynitrides, this method's mean error, and its root-mean-square error in a change, were: density 1% low and 5% (45 cases); Young's modulus 18% low and 21% (29 cases); index 1% high and 3% (34 cases); dielectric constant κ 3% low and 37% (76 cases); Tauc gap 13% low and 23% (31 cases, and 1 with no value). Over amorphous materials of all sorts, they were 1% high and 2% for 50 bond lengths, and 1% high and 13% for 53 coordination numbers. No formation energy or thermal conductivity was compared.", "properties": {"density": {"bar": "met", "least_change_taken_as_resolved": "12%"}, "Young's modulus": {"bar": "missed, with an error in a change of 21% (23% among films), against a bar of 11% and 64% for predicting no change", "least_change_taken_as_resolved": "26%"}, "refractive index": {"bar": "missed, with an error in a change of 4.1% among films, against a bar of 3.5% and 19% for predicting no change", "least_change_taken_as_resolved": "7%"}, "dielectric constant κ": {"bar": "missed, with an error in a change of 37% (45% among films), against a bar of 15% and 90% for predicting no change", "least_change_taken_as_resolved": "57%"}, "Tauc gap": {"bar": "missed, with an error in a change of 23%, against a bar of 9% and 39% for predicting no change", "least_change_taken_as_resolved": "26%"}, "mean bond length": {"bar": "missed, with an error in a change of 2.7% among films, against a bar of 2% and 22% for predicting no change", "least_change_taken_as_resolved": "4%"}, "mean coordination number": {"bar": "missed, with an error in a change of 13% (15% among films), against a bar of 10% and 69% for predicting no change", "least_change_taken_as_resolved": "17%"}}}, "atoms_in_the_cell": {"Hf": 21, "O": 68, "Si": 10, "Zr": 3}, "density_g_per_cm3": 6.915, "youngs_modulus_gpa": 129.419, "mean_coordination": 5.735, "mean_bond_length_angstrom": 2.012, "formation_energy_ev_per_atom": -3.471, "bulk_modulus_gpa": 111.733, "shear_modulus_gpa": 49.512, "failures": [], "structure_from_the_learned_potential": {"cubic_cell_side_angstrom": 10.934, "positions_angstrom": {"Hf": [[9.89, 3.244, 4.609], [0.31, 10.226, 8.752], [6.616, 3.36, 4.546], [1.872, 5.927, 3.719], [10.882, 4.206, 1.292], [7.997, 7.936, 9.681], [1.528, 1.45, 2.52], [1.473, 8.752, 5.96], [2.611, 6.267, 0.642], [4.58, 1.646, 2.674], [4.334, 3.263, 8.032], [3.396, 9.407, 10.198], [1.59, 1.525, 6.647], [8.945, 9.113, 6.472], [8.197, 1.322, 6.958], [10.136, 2.066, 9.952], [5.268, 6.455, 3.511], [7.623, 6.357, 5.862], [7.778, 4.481, 9.208], [7.558, 2.693, 1.377], [0.125, 7.11, 9.128]], "O": [[8.566, 2.514, 8.708], [2.625, 8.777, 4.406], [7.552, 9.73, 10.888], [6.714, 6.384, 10.103], [0.238, 5.543, 7.245], [3.276, 2.83, 9.642], [5.817, 3.212, 2.652], [6.786, 4.195, 0.288], [6.809, 5.311, 4.266], [2.537, 7.519, 7.082], [3.697, 1.559, 6.783], [5.963, 3.723, 8.886], [9.281, 3.663, 0.188], [6.185, 6.296, 1.778], [5.014, 9.784, 0.533], [9.486, 7.131, 6.165], [5.147, 3.989, 6.095], [0.372, 6.441, 0.247], [2.596, 0.327, 9.995], [5.52, 6.728, 5.853], [3.564, 5.59, 4.838], [10.539, 9.649, 5.101], [4.76, 10.66, 3.076], [9.411, 10.76, 7.756], [10.871, 8.517, 7.541], [8.28, 3.038, 3.23], [2.952, 2.232, 3.611], [0.591, 4.685, 4.732], [5.007, 10.256, 5.833], [6.151, 1.403, 7.293], [3.261, 1.807, 1.146], [10.666, 0.111, 10.543], [4.332, 5.479, 0.072], [6.173, 1.134, 1.08], [3.996, 5.508, 7.706], [1.048, 0.922, 4.654], [7.328, 10.177, 2.395], [1.654, 10.48, 7.049], [5.558, 1.575, 4.732], [7.57, 8.283, 5.009], [1.129, 7.375, 2.455], [0.724, 7.03, 5.048], [8.772, 1.273, 0.609], [10.046, 5.689, 2.302], [9.879, 8.716, 9.887], [1.539, 8.804, 9.533], [7.694, 10.645, 5.796], [0.086, 3.851, 9.165], [7.558, 5.309, 7.485], [1.82, 4.81, 1.877], [8.062, 2.964, 5.828], [2.153, 6.258, 9.415], [10.823, 2.942, 6.543], [5.277, 8.351, 3.516], [2.145, 10.567, 2.154], [10.436, 0.096, 2.723], [1.028, 2.337, 0.337], [2.142, 3.494, 7.332], [9.214, 6.284, 9.385], [9.549, 1.206, 5.046], [4.206, 7.978, 9.049], [9.679, 8.302, 1.603], [7.689, 8.316, 7.841], [9.242, 5.097, 5.164], [10.891, 2.898, 2.782], [2.944, 8.243, 0.758], [3.522, 6.597, 2.535], [0.581, 1.357, 8.448]], "Si": [[10.541, 0.142, 4.346], [2.537, 1.825, 10.628], [6.434, 10.42, 1.016], [5.079, 0.866, 6.181], [5.917, 5.6, 0.366], [0.603, 3.972, 7.652], [3.252, 6.88, 8.356], [4.539, 5.502, 6.142], [10.672, 7.074, 1.692], [10.592, 5.942, 5.685]], "Zr": [[9.429, 10.229, 0.976], [6.402, 9.845, 4.346], [3.411, 9.127, 2.654]]}}, "structure_relaxed_by_dft": {"cubic_cell_side_angstrom": 10.898, "positions_angstrom": {"Hf": [[9.88, 3.275, 4.596], [0.347, 10.191, 8.734], [6.607, 3.345, 4.536], [1.863, 6.108, 3.747], [10.865, 4.201, 1.283], [7.981, 7.929, 9.667], [1.537, 1.458, 2.531], [1.5, 8.735, 5.934], [2.571, 6.261, 0.629], [4.581, 1.63, 2.675], [4.377, 3.218, 7.998], [3.4, 9.357, 10.124], [1.596, 1.535, 6.628], [8.933, 9.084, 6.483], [8.194, 1.336, 6.939], [10.099, 2.047, 9.923], [5.233, 6.415, 3.491], [7.574, 6.343, 5.867], [7.79, 4.478, 9.205], [7.536, 2.712, 1.381], [0.118, 7.06, 9.046]], "O": [[8.554, 2.516, 8.671], [2.623, 8.38, 4.33], [7.52, 9.724, 10.835], [6.679, 6.394, 10.064], [0.258, 5.539, 7.241], [3.313, 2.77, 9.613], [5.805, 3.212, 2.644], [6.765, 4.2, 0.286], [6.771, 5.292, 4.26], [2.531, 7.458, 7.036], [3.682, 1.536, 6.742], [5.975, 3.713, 8.868], [9.245, 3.64, 0.193], [6.155, 6.277, 1.767], [4.982, 9.74, 0.552], [9.418, 7.078, 6.298], [5.139, 3.954, 6.061], [0.349, 6.399, 0.209], [2.539, 0.29, 9.953], [5.482, 6.715, 5.839], [3.557, 5.538, 4.792], [10.516, 9.627, 5.095], [4.755, 10.608, 3.08], [9.418, 10.744, 7.73], [10.897, 8.515, 7.466], [8.271, 3.027, 3.227], [2.96, 2.243, 3.616], [0.585, 4.762, 4.711], [4.98, 10.192, 5.818], [6.117, 1.414, 7.284], [3.24, 1.721, 1.153], [10.637, 0.094, 10.528], [4.298, 5.462, 0.057], [6.141, 1.143, 1.08], [3.998, 5.457, 7.679], [1.046, 0.931, 4.649], [7.325, 10.167, 2.38], [1.692, 10.458, 7.016], [5.557, 1.549, 4.715], [7.601, 8.255, 4.993], [1.033, 7.401, 2.388], [0.603, 7.096, 5.048], [8.727, 1.274, 0.594], [9.938, 5.656, 2.248], [9.873, 8.683, 9.749], [1.566, 8.735, 9.469], [7.663, 10.621, 5.795], [0.088, 3.853, 9.166], [7.518, 5.282, 7.477], [1.798, 4.856, 1.9], [8.056, 2.983, 5.824], [2.137, 6.202, 9.367], [10.804, 2.966, 6.523], [5.303, 8.312, 3.494], [2.122, 10.496, 2.31], [10.372, 0.105, 2.728], [1.034, 2.329, 0.334], [2.162, 3.486, 7.329], [9.174, 6.249, 9.37], [9.522, 1.227, 5.06], [4.212, 7.912, 9.008], [9.529, 8.238, 1.472], [7.633, 8.326, 7.838], [9.187, 5.118, 5.133], [10.882, 2.897, 2.788], [2.899, 8.249, 0.737], [3.503, 6.632, 2.485], [0.586, 1.371, 8.426]], "Si": [[10.499, 0.157, 4.351], [2.528, 1.793, 10.589], [6.405, 10.398, 1.005], [5.065, 0.845, 6.159], [5.881, 5.596, 0.348], [0.628, 3.97, 7.656], [3.244, 6.82, 8.319], [4.517, 5.465, 6.109], [10.554, 7.037, 1.627], [10.528, 5.944, 5.691]], "Zr": [[9.382, 10.233, 1.015], [6.41, 9.799, 4.337], [3.43, 9.048, 2.627]]}}, "run_times": ["melt and quench on the learned potential PET-MAD-S 1.6 (with VASP's single points, to correct its pressure), 6 runs (99 to 102 atoms): 4,678 to 7,222 s each on 4 vCPUs (AMD EPYC, Intel Xeon).", "r²SCAN+rVV10 relaxation in VASP, 6 runs (99 to 102 atoms): 303 to 609 s each on 16 vCPUs (AMD EPYC, Intel Xeon).", "r²SCAN response to a field in VASP, 4 runs (99 to 102 atoms): 1,027 to 2,019 s each on 16 vCPUs (AMD EPYC, Intel Xeon).", "r²SCAN+rVV10 force constants in VASP, 4 runs (99 to 102 atoms): 677 to 1,091 s each on 16 vCPUs (AMD EPYC).", "r²SCAN+rVV10 elastic constants in VASP, 6 runs (99 to 102 atoms): 708 to 1,473 s each on 16 vCPUs (AMD EPYC, Intel Xeon).", "HSE06 levels in VASP, 4 runs (99 to 102 atoms): 166 to 246 s each on 16 vCPUs (AMD EPYC).", "r²SCAN optical spectrum in VASP, 4 runs (99 to 102 atoms): 507 to 865 s each on 16 vCPUs (AMD EPYC, Intel Xeon)."]}